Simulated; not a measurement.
{"material": "amorphous Hf₀.₉Sr₀.₁O₁.₉ on monolayer MoS₂", "family": "amorphous insulators on monolayer channels", "design": {"channel": "MoS2", "host": "Hf", "guest": "Sr", "share": 0.1, "nitrogen": 0}, "what": "one cell of amorphous Hf₀.₉Sr₀.₁O₁.₉", "formula": "Hf31Sr3O65", "method": "Quenched from the melt with the learned potential PET-MAD, which also gave the vibrations, and relaxed with its cell in r²SCAN (our DFT code). The gap with vibrations is from one snapshot, so its difference from the gap at rest is noisy. A gap is at Γ. It passes over one filled level for every 20 anions, and up to as many empty ones that are spread over fewer than ten atoms. The optical permittivity is from r²SCAN in VASP.", "check_against_measurements": {"summary": "This method failed its check, against 20 barriers for holes by photoemission on MoS₂ and WS₂ of one or more layers. A change of insulator was 1.31 eV off (root mean square), where 0.5 was allowed and predicting no change gives 1.28. The values were 1.0 eV off, and the worst, one each of TiO₂ and ZnO, 2.5 eV. Three changes of channel on silica were 0.95 eV off, against 0.57. Six conduction edges by internal photoemission were from 0.4 eV too low to 1.4 eV too high. These figures are from before hydrogen was tethered to the anions in the melt. The channel's gap, which the barrier for electrons subtracts, is unchecked, as are the density, the permittivity and the bonds.", "properties": {}}, "caveats": ["By our own rule, a cell is partly crystallised if its cations' strongest Bragg peak is over half a perfect crystal's. Glassy ones have 0.15 to 0.4 of it, and some lie between.", "The hybrid's gaps of these glasses can miss those of real films by about 2 eV either way. Silica's is 9.9 eV against a measured 8.9 (Afanas'ev and Stesmans, 2000)."], "quench_ps": 13.8, "partly_crystallised": false, "density_g_cm3": 8.46, "optical_permittivity_zz": 4.011, "gap_ev": {"r2scan": 4.593, "hse06": 5.665, "dielectric_dependent_pbe0": 6.412, "dielectric_dependent_pbe0_with_vibrations": 6.038}, "cations": {"Hf": {"anions_around": 6.419, "median_bond_angstrom": 2.105}, "Sr": {"anions_around": 7.0, "median_bond_angstrom": 2.634}}, "largest_force_left_ev_angstrom": 0.04, "structure_from_learned_potential": {"lattice_angstrom": [[11.093, 0.0, 0.0], [0.0, 11.093, 0.0], [0.0, 0.0, 11.093]], "sites_fractional": [["O", 0.428, 0.2984, 0.8996], ["O", 0.2684, 0.0117, 0.4193], ["O", 0.0866, 0.3783, 0.5699], ["Hf", 0.2829, 0.8402, 0.1454], ["Hf", 0.6473, 0.0126, 0.8284], ["O", 0.7428, 0.1787, 0.328], ["Hf", 0.8422, 0.0347, 0.3782], ["Hf", 0.5286, 0.7364, 0.7529], ["O", 0.7956, 0.5742, 0.8554], ["O", 0.139, 0.166, 0.9755], ["Hf", 0.1324, 0.8474, 0.3977], ["O", 0.7908, 0.9264, 0.537], ["O", 0.9005, 0.7136, 0.0707], ["Hf", 0.5711, 0.9277, 0.2317], ["O", 0.6122, 0.1797, 0.7377], ["O", 0.0295, 0.6994, 0.4064], ["O", 0.3636, 0.2887, 0.349], ["Sr", 0.617, 0.4269, 0.8624], ["O", 0.1449, 0.1753, 0.2398], ["O", 0.1531, 0.8562, 0.8327], ["Hf", 0.8517, 0.6784, 0.7146], ["Hf", 0.3634, 0.5259, 0.6567], ["O", 0.8805, 0.4881, 0.3923], ["O", 0.8087, 0.3539, 0.1897], ["O", 0.424, 0.3535, 0.6526], ["O", 0.2486, 0.21, 0.7859], ["O", 0.6923, 0.7194, 0.6442], ["O", 0.3923, 0.0068, 0.189], ["Hf", 0.4217, 0.1838, 0.7363], ["O", 0.3328, 0.0118, 0.7228], ["Hf", 0.9439, 0.9819, 0.6232], ["O", 0.3349, 0.6926, 0.7709], ["Hf", 0.0809, 0.4589, 0.7249], ["O", 0.4476, 0.7568, 0.5524], ["Hf", 0.2991, 0.4205, 0.2246], ["Hf", 0.4314, 0.6691, 0.3853], ["Hf", 0.4896, 0.1852, 0.0405], ["Sr", 0.8179, 0.6865, 0.2771], ["O", 0.9009, 0.0521, 0.2077], ["Hf", 0.1583, 0.7481, 0.6894], ["O", 0.2219, 0.854, 0.5641], ["O", 0.2607, 0.4689, 0.8055], ["Hf", 0.7662, 0.2195, 0.651], ["Hf", 0.0187, 0.8024, 0.961], ["Hf", 0.3864, 0.9605, 0.5532], ["Hf", 0.2491, 0.6228, 0.9374], ["O", 0.4413, 0.148, 0.5503], ["O", 0.2498, 0.4748, 0.0483], ["O", 0.4869, 0.0695, 0.9001], ["O", 0.6946, 0.5829, 0.1034], ["O", 0.8111, 0.0503, 0.739], ["O", 0.2262, 0.9667, 0.0248], ["O", 0.4223, 0.5512, 0.2255], ["O", 0.948, 0.5518, 0.6371], ["O", 0.8781, 0.1457, 0.5312], ["O", 0.5861, 0.3994, 0.3404], ["Hf", 0.4888, 0.33, 0.4791], ["Hf", 0.0653, 0.0672, 0.1218], ["O", 0.6121, 0.6961, 0.3849], ["O", 0.8487, 0.2891, 0.7902], ["Hf", 0.6379, 0.8367, 0.5043], ["O", 0.0053, 0.9729, 0.4481], ["O", 0.8711, 0.7956, 0.8534], ["O", 0.3717, 0.7265, 0.0218], ["O", 0.5277, 0.563, 0.7072], ["O", 0.6734, 0.3242, 0.5381], ["O", 0.4041, 0.5068, 0.4748], ["O", 0.2715, 0.7507, 0.3296], ["O", 0.1257, 0.9164, 0.2255], ["O", 0.0648, 0.3736, 0.8822], ["O", 0.084, 0.6362, 0.8397], ["O", 0.1868, 0.5865, 0.6042], ["O", 0.93, 0.2168, 0.0448], ["O", 0.6406, 0.8369, 0.864], ["O", 0.1525, 0.7214, 0.06], ["O", 0.3377, 0.263, 0.1161], ["O", 0.7571, 0.0859, 0.9563], ["Hf", 0.9196, 0.1413, 0.8819], ["Hf", 0.0477, 0.5175, 0.4527], ["O", 0.043, 0.0685, 0.7534], ["O", 0.5163, 0.9445, 0.4139], ["O", 0.6425, 0.8085, 0.1065], ["O", 0.9869, 0.979, 0.9742], ["Hf", 0.7425, 0.7148, 0.9722], ["O", 0.7289, 0.8999, 0.3255], ["Hf", 0.1973, 0.0346, 0.8514], ["Hf", 0.3021, 0.1273, 0.2919], ["Sr", 0.9134, 0.4522, 0.0259], ["Hf", 0.7532, 0.361, 0.3591], ["O", 0.5545, 0.921, 0.6647], ["O", 0.6335, 0.2854, 0.0379], ["O", 0.1574, 0.4698, 0.3147], ["O", 0.6075, 0.0823, 0.1486], ["Hf", 0.2375, 0.3176, 0.9346], ["O", 0.5598, 0.6391, 0.9242], ["O", 0.9859, 0.8034, 0.649], ["Hf", 0.5268, 0.6562, 0.1062], ["Hf", 0.768, 0.1859, 0.1309], ["O", 0.4548, 0.7838, 0.2244]]}, "structure_after_r2scan": {"lattice_angstrom": [[11.222, -0.167, -0.116], [-0.167, 10.759, 0.269], [-0.116, 0.269, 11.123]], "sites_fractional": [["O", 0.4348, 0.2924, 0.9015], ["O", 0.2755, 0.0195, 0.4197], ["O", 0.0669, 0.3735, 0.5642], ["Hf", 0.2794, 0.8206, 0.136], ["Hf", 0.6695, 0.0258, 0.837], ["O", 0.7276, 0.1757, 0.3156], ["Hf", 0.8366, 0.0415, 0.3811], ["Hf", 0.5216, 0.7403, 0.7613], ["O", 0.7902, 0.5704, 0.8644], ["O", 0.1561, 0.1441, 0.981], ["Hf", 0.138, 0.866, 0.3964], ["O", 0.7909, 0.9311, 0.5429], ["O", 0.8958, 0.703, 0.0775], ["Hf", 0.5752, 0.9246, 0.2319], ["O", 0.6276, 0.1945, 0.7383], ["O", 0.0288, 0.7135, 0.406], ["O", 0.3486, 0.2847, 0.3534], ["Sr", 0.6176, 0.4238, 0.8714], ["O", 0.1491, 0.2209, 0.2242], ["O", 0.1476, 0.8372, 0.8405], ["Hf", 0.8453, 0.6762, 0.7219], ["Hf", 0.3552, 0.5246, 0.6591], ["O", 0.8671, 0.4929, 0.3875], ["O", 0.8219, 0.357, 0.1853], ["O", 0.4218, 0.3511, 0.6525], ["O", 0.2637, 0.1958, 0.7907], ["O", 0.6859, 0.715, 0.6543], ["O", 0.4283, 0.045, 0.1941], ["Hf", 0.4338, 0.1776, 0.7393], ["O", 0.3421, 0.9978, 0.7253], ["Hf", 0.948, 0.9931, 0.6226], ["O", 0.3239, 0.6923, 0.7713], ["Hf", 0.0537, 0.4412, 0.7205], ["O", 0.4357, 0.7492, 0.557], ["Hf", 0.2683, 0.4101, 0.226], ["Hf", 0.4202, 0.6718, 0.3871], ["Hf", 0.4932, 0.1689, 0.0473], ["Sr", 0.8046, 0.6918, 0.2784], ["O", 0.8983, 0.0559, 0.2129], ["Hf", 0.1442, 0.7406, 0.6867], ["O", 0.2153, 0.8548, 0.5647], ["O", 0.2538, 0.4617, 0.8102], ["Hf", 0.7747, 0.2351, 0.6396], ["Hf", 0.0068, 0.8031, 0.964], ["Hf", 0.3905, 0.9573, 0.5543], ["Hf", 0.234, 0.6155, 0.9293], ["O", 0.4516, 0.146, 0.5541], ["O", 0.2117, 0.4601, 0.0474], ["O", 0.5079, 0.0702, 0.8958], ["O", 0.6815, 0.5692, 0.1153], ["O", 0.8248, 0.0677, 0.7344], ["O", 0.2938, 0.9474, 0.0056], ["O", 0.3948, 0.5468, 0.2325], ["O", 0.9349, 0.5572, 0.631], ["O", 0.8765, 0.1592, 0.5201], ["O", 0.5706, 0.3989, 0.3275], ["Hf", 0.4807, 0.3312, 0.4762], ["Hf", 0.0539, 0.095, 0.1311], ["O", 0.5988, 0.6957, 0.3875], ["O", 0.8846, 0.3169, 0.7533], ["Hf", 0.6371, 0.835, 0.5092], ["O", 0.0061, 0.9839, 0.4458], ["O", 0.8634, 0.8003, 0.8571], ["O", 0.3619, 0.6956, 0.0256], ["O", 0.515, 0.5631, 0.7207], ["O", 0.6695, 0.3275, 0.5229], ["O", 0.3937, 0.5059, 0.4782], ["O", 0.2645, 0.7585, 0.3294], ["O", 0.1622, 0.9588, 0.2192], ["O", 0.0688, 0.33, 0.8727], ["O", 0.0656, 0.6142, 0.8378], ["O", 0.174, 0.58, 0.6063], ["O", 0.9475, 0.2288, 0.0467], ["O", 0.6421, 0.8428, 0.8698], ["O", 0.1429, 0.7154, 0.0621], ["O", 0.3455, 0.265, 0.1113], ["O", 0.7843, 0.1182, 0.9432], ["Hf", 0.9546, 0.1702, 0.8714], ["Hf", 0.0334, 0.5229, 0.4486], ["O", 0.0535, 0.064, 0.7575], ["O", 0.5136, 0.9379, 0.4133], ["O", 0.6437, 0.7953, 0.1189], ["O", 0.999, 0.9785, 0.9928], ["Hf", 0.7346, 0.706, 0.9794], ["O", 0.7271, 0.8981, 0.3339], ["Hf", 0.2145, 0.0171, 0.8546], ["Hf", 0.2968, 0.1266, 0.275], ["Sr", 0.9705, 0.465, 0.0684], ["Hf", 0.7367, 0.3637, 0.3416], ["O", 0.5567, 0.918, 0.6596], ["O", 0.63, 0.2842, 0.0522], ["O", 0.1309, 0.4764, 0.3066], ["O", 0.6363, 0.0544, 0.116], ["Hf", 0.2529, 0.3058, 0.936], ["O", 0.5563, 0.6382, 0.9329], ["O", 0.9792, 0.8095, 0.6558], ["Hf", 0.5199, 0.6428, 0.1158], ["Hf", 0.7755, 0.1897, 0.1194], ["O", 0.4468, 0.786, 0.2151]]}, "run_times": ["r²SCAN and HSE06 on the channel in our DFT code, 2 runs (3 to 12 atoms): 8 to 30 s each on 16 vCPUs (AMD EPYC, Intel Xeon).", "melt, quench and vibrations of the glass with PET-MAD, 6 runs (99 atoms): 795 to 2,281 s each on 4 vCPUs (AMD EPYC, Intel Xeon).", "r²SCAN relaxation of the glass in our DFT code, 6 runs (99 atoms): 167 to 501 s each on 16 vCPUs (AMD EPYC, Intel Xeon).", "levels of the glass in our DFT code, once with HSE06 and twice with dielectric-dependent PBE0, 6 runs (99 atoms): 521 to 1,054 s each on 16 vCPUs (AMD EPYC).", "melt and quench of the film with PET-MAD, 16 runs (122 atoms): 1,901 to 2,333 s each on 4 vCPUs (AMD EPYC).", "relaxation of the sheet on the film with PET-MAD and D3, 16 runs (158 atoms): 383 to 559 s each on 4 vCPUs (AMD EPYC).", "r²SCAN+rVV10 relaxation of the stack in our DFT code, 15 runs (158 atoms): 84 to 326 s each on 16 vCPUs (AMD EPYC, Intel Xeon).", "r²SCAN+rVV10 relaxation of the stack in our DFT code, with no result as it stopped with an error, 2 runs: 316 to 386 s each on 16 vCPUs (AMD EPYC, Intel Xeon)."]}